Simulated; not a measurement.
{"title": "A matched pair for the selective deposition of Ru: Ru(EtCp)₂, with SiMe₂(NMe₂)₂ as the inhibitor, on oxidised Co and on SiOCH", "precursor": "Ru(EtCp)₂ [bis(ethylcyclopentadienyl)ruthenium]", "inhibitor": "SiMe₂(NMe₂)₂ [bis(dimethylamino)dimethylsilane]", "co-reactant": "H₂ [hydrogen]", "series": ["Selective deposition: Ru(EtCp)₂ [bis(ethylcyclopentadienyl)ruthenium], after SiMe₂(NMe₂)₂ [bis(dimethylamino)dimethylsilane], on two surfaces. The first is each member in turn, and the second is methylated amorphous SiO₂ (a model of SiOCH), with 2.8 Si–CH₃ and 1.4 OH per nm²", "Selective deposition: Ru(EtCp)₂ [bis(ethylcyclopentadienyl)ruthenium], after each inhibitor, on two surfaces. The first is wurtzite CoO(0001) with 5.7 bridging OH per nm² (a model of cobalt's native oxide), and the second is methylated amorphous SiO₂ (a model of SiOCH), with 2.8 Si–CH₃ and 1.4 OH per nm²"], "method": "Plane-wave PAW DFT, on periodic slabs. Learned potentials quenched any glass and proposed the poses and paths, and r²SCAN+rVV10 refined the lowest, so it gives the structures, bond lengths and charges. The other functionals' energies are single points on those structures, with hybrids only where the slab has a gap. A lower pose or path may exist, and only a few sorts of first reaction were searched. On a layer those were up to three sorts at what is left of the surface, and one attack on the inhibitor.", "known_errors": "Such calculations failed our test of whether they predict a measured selectivity. A kinetic rule, which we fixed beforehand, turned their energies into a call of growth on one surface, on the other, or with no selectivity. It was right for 22 of 50 published cases (44%), where always saying “no selectivity” is right for 25. Of the 25 selective cases it got 6 and had 3 backwards, and it called 9 of the other 25 selective. Where all the functionals agreed it was right for 19 of 38. On 24 further cases it got 11, as does that same guess. This tests the slabs, the energies and that rule together, and says nothing of any one energy's accuracy. The simpler comparisons of rates that are given here weren't tested themselves, and neither they nor the methods' agreement should be read as a forecast of whether or where a film grows. Each surface is one small, ideal patch, which is taken to stay as it is. A rate is that of the most reactive site that was found, however scarce, so a face with few such sites can seem as reactive as one with many. Steps, grain boundaries, dirt, later reactions, the precursor's decomposition in the gas and the growth of nuclei are left out, so a ratio of first steps' rates isn't a film's selectivity. This method's transition states missed our check against measurements: r²SCAN+rVV10 put 18 of 19, mostly of small molecules on silicon and metals, lower against the gas than experiments do, and was off by 0.38 eV on average (76% of their mean size, or 3.7 decades in a rate at 250 °C), and rev-vdW-DF2 by 0.30 eV (59%). A second check judged r²SCAN+rVV10's mean errors by pass marks that we fixed beforehand. Its measurements are mostly of small molecules, and its desorptions mostly of weakly bound ones, near 200 K. The 55 free-energy barriers to desorption from metals were 22% off, mostly too high, which passes, but is no better than guessing one value for all (rev-vdW-DF2 was 30% off, mostly too low, and misses). Without Au and Ag r²SCAN+rVV10's error is 32%, which would miss. The 31 on bare oxides and graphite were 18% off, which passes (rev-vdW-DF2 was 29% off, and misses). The 20 prefactors of desorption were 1.5 decades off, mostly too high, which only just passes, but is no better than guessing one value for all. The 16 free-energy barriers to a first reaction on metals were 26% off, mostly too low, which misses (rev-vdW-DF2 was 26% off, mostly too low, and misses). The 14 free-energy barriers to a layer's decomposition on metals were 51% off, mostly too high, which misses, and is no better than guessing one value for all (rev-vdW-DF2 was 50% off, and misses). The worst was four times too high, in a perfect layer that left its fragments no free site, and 3 more layers gave no value. The 10 chances that a precursor reacts at a collision were 4.2 decades off, too high in 8, which misses, and is no better than guessing one value for all (rev-vdW-DF2 was 4.0 decades off, too high in 8, and misses). About half of those references are our estimates from the dose that saturates a face, whereas the calculation is for its best site. The 12 chances that H₂ or CH₄ reacts at a collision with a metal were 1.6 decades off, too high in 12, which passes (rev-vdW-DF2 was 1.0 decades off, too high in 10, and passes). The 43 full layers' densities were 27% off, which misses. On metals the outcome was right for 42 of 43 molecules that react on heating, and 18 of 27 that leave whole, which misses. Another 5 of its slowest cases hadn't ended. No rate was checked for a precursor of Mo, Ru or Hf, on a native oxide, or for any precursor on a layer. On the cobalt oxide, rev-vdW-DF2 and optB88-vdW nearly close the slab's gap (to 0.1 and 0.2 eV, against 0.9 in r²SCAN+rVV10 and 2.6 in HSE06-D3(BJ)), so their values there deserve less trust. For two layers' loss by heat they put the products 0.4 to 1.1 eV (18 to 36%) below r²SCAN+rVV10's, where HSE06-D3(BJ) put them 0.3 eV above. The SiOCH slab may not be in its lowest form. ", "definitions": "Energies are electronic ones, in eV, with no zero-point term. A binding energy, a top and a reaction energy count from the surface and the molecule apart, and are negative where they lie lower. A reaction's top is its highest saddle, or what stands in for one, and its products may lie higher still. Its barrier is that top above the whole molecule's bound state, as it's given. No barrier was searched between that state and the gas or a path's start, so the desorption barrier is taken as the binding's size. A reaction's values are those of the site where its path was followed, and its product may lie lower at another. A table of the fastest reaction's rates takes each method's own fastest at each temperature. But on a layer each reaction's way in from the gas was followed too, and gives the top where it's the harder step. A layer's loss counts from the intact layer, with any co-reactant apart. It's that of one of the better-held molecules, so a weaker one may go sooner, and the last ones later. A method that has no value for it is given r²SCAN+rVV10's in the fates. Those and the uptakes are a freshly dosed layer's, before any co-reactant. A star marks what is bound to the surface, and ·H a molecule or ligand that has taken up a hydrogen.", "rates": {"about": "Rates are by transition-state theory, from each named method's energies on r²SCAN+rVV10's structures, with a value for each temperature. The spread is the range of the methods' logarithms. rev-vdW-DF2 and optB88-vdW are close kin, so their agreement shows little. Gases are ideal, with their translation, rigid rotation, symmetry number and spin. Calculated vibrations are r²SCAN+rVV10's harmonic ones, of the whole molecule and of the surface's light atoms that it engages. A small imaginary one counts as real, and any under 50 cm⁻¹ is raised to that. Estimated vibrations come from a rule of ours, which turns a gas's rigid motions into soft vibrations and is fitted to calculated ones, so their prefactors are only typical ones. On 919 calculated states, most of them outside that fit, it misses the free energy's thermal part by 12% on average (about 13-fold in a rate at 280 °C), and by far more with bulky ligands, so it's shifted to match a like calculated state where there is one. For a bulky precursor that is bonded or reacting on an insulator's layer, that shift instead comes from fits of ours to how tightly its structure is held, made on about 4,000 calculated states. With each face left out in turn, they miss those states' thermal part by 5% on average (about threefold in a rate at 250 °C). They're less sure in the most crowded states, and at a top that is no saddle. Every site is taken to cover 0.2 nm², to match the calculated one, to ignore its neighbours and to trap each molecule that strikes it while it's empty. Desorption follows from that by detailed balance. “At once” marks a constant over kT/h, about 10¹³ s⁻¹, where this theory fails and no spread is given. A reaction's rate is how fast an unreacted site is converted for good, if that were its only reaction. A product can fall back until its by-product leaves, or until a further step uses it up, which is assumed to take a second. Only the time that a site spends unreacted is counted, so a rate can exceed that step's. A layer's group that leaves as a molecule counts as lost only once it's in the gas. The rate includes the wait for a molecule, so it can't exceed the collisions, and methods that all reach that limit may still differ on the barrier. Tunnelling, other conformers and a weakly bound molecule's free gliding are left out, so the spread isn't the whole error. These are single steps on an ideal face, and not rates of growth.", "celsius": [150, 250, 350], "pressures_Pa": {"precursor": 10, "inhibitor": 100, "co-reactant": 100}}, "surfaces": {"oxidised Co": {"is": "wurtzite CoO(0001) with 5.7 bridging OH per nm² (a model of cobalt's native oxide)", "note": "A real native oxide is disordered, has the metal beneath it, and is closer to Co(OH)₂ and rock-salt CoO, whose Co has six bonds. Wurtzite stands in for those because a rock-salt slab had several orbital states within about 0.1 eV, between which repeated runs differed. No Hubbard U is applied to Co.", "slab's_band_edges_from_the_vacuum_eV": {"r²SCAN+rVV10": {"highest_filled": -4.19, "lowest_empty": -3.25}, "HSE06-D3(BJ)": {"highest_filled": -5.26, "lowest_empty": -2.65}}}, "SiOCH": {"is": "methylated amorphous SiO₂ (a model of SiOCH), with 2.8 Si–CH₃ and 1.4 OH per nm²", "note": "This is one patch of 1.5 nm² of one glass, whose sites differ from each other and from other patches'. It has strained small rings, and hollows about 5 Å deep. Its methyls are all on top, where a real low-k film also has them inside, and often pores.", "slab's_band_edges_from_the_vacuum_eV": {"r²SCAN+rVV10": {"highest_filled": -7.73, "lowest_empty": -1.43}, "HSE06-D3(BJ)": {"highest_filled": -8.57, "lowest_empty": -1.24}}}}, "precursor_on_the_clean_surfaces": {"SiOCH": {"cell": "1.45 nm², 109 atoms before the gas, 1×1 k-points and 540 eV", "whole_molecule": {"held_by": "no bond or hydrogen bond, going by distances", "shortest_distances_Å": {"its C to the face's H": 2.1}, "bader_charge_of_the_bound_molecule_e": 0.03, "binding_energy_eV": {"r²SCAN+rVV10": -0.84, "rev-vdW-DF2": -0.77, "optB88-vdW": -1.1, "HSE06-D3(BJ)": -0.97, "ωB97M-V": -0.9, "spread": "0.33 eV (39%)"}, "vibrations": "calculated", "desorption": {"log10_prefactor_per_second_at_250_C": 17.3, "log10_rate_constant_per_second": {"r²SCAN+rVV10": [8.6, 11.4], "rev-vdW-DF2": [9.3, 10.9, 11.9], "optB88-vdW": [5.5, 7.8, 9.3], "HSE06-D3(BJ)": [7.0, 9.0], "ωB97M-V": [7.8, 9.6, 10.8]}}}, "fastest_reaction_by_r²SCAN+rVV10_at_250_C": {"equation": "O–H* + Ru(EtCp)₂ → O–Ru(EtCp)* + EtCpH", "doubts": ["Some of these results are doubtful; see the notes after them."], "sort": "exchange of its EtCp with the face's O–H", "lengths_at_its_top_Å": {"O–H, parting": 1.24, "H–C, forming": 1.35, "Ru–O, forming": 2.17}, "barrier_eV": {"r²SCAN+rVV10": 2.02, "rev-vdW-DF2": 1.98, "optB88-vdW": 1.91, "HSE06-D3(BJ)": 2.21, "ωB97M-V": 2.35, "spread": "0.44 eV (22%)"}, "top_eV": {"r²SCAN+rVV10": 1.18, "rev-vdW-DF2": 1.2, "optB88-vdW": 0.81, "HSE06-D3(BJ)": 1.24, "ωB97M-V": 1.44, "spread": "0.63 eV (53%)"}, "reaction_energy_with_the_by_product_in_the_gas_eV": {"r²SCAN+rVV10": 1.98, "rev-vdW-DF2": 1.89, "optB88-vdW": 1.57, "HSE06-D3(BJ)": 1.96, "ωB97M-V": 2.02, "spread": "0.45 eV (23%)"}, "desorption_barrier_of_the_by_product_eV": {"r²SCAN+rVV10": 1.73, "rev-vdW-DF2": 1.62, "optB88-vdW": 1.71, "HSE06-D3(BJ)": 1.57, "ωB97M-V": 1.57, "spread": "0.16 eV (9%)"}, "vibrations": "calculated", "log10_prefactor_per_second_at_250_C": 12.2, "notes_on_the_results": {"doubts": ["A stretch of its way has no located saddle, and a higher one may lie there."]}}}}, "inhibitor_on_the_clean_surfaces": {"oxidised Co": {"cell": "1.40 nm², 120 atoms before the gas, 1×1 k-points and 540 eV", "doubts": ["Some of these results are doubtful; see the notes after them."], "whole_molecule": {"held_by": "1 bond between its Si and the face's O and 2 bonds between its N and the face's Co", "shortest_distances_Å": {"its Si to the face's O": 1.84, "its N to the face's Co": 2.09}, "its_most_stretched_bond": "Si–N, by 9%", "bader_charge_of_the_bound_molecule_e": 0.16, "binding_energy_eV": {"r²SCAN+rVV10": -1.12, "rev-vdW-DF2": -0.71, "optB88-vdW": -0.97, "HSE06-D3(BJ)": -0.97, "spread": "0.41 eV (37%)"}, "vibrations": "calculated", "desorption": {"log10_prefactor_per_second_at_250_C": 21.9, "log10_rate_constant_per_second": {"r²SCAN+rVV10": [9.9, 12.2, "at once"], "rev-vdW-DF2": ["at once", "at once", "at once"], "optB88-vdW": [11.7, "at once", "at once"], "HSE06-D3(BJ)": [11.8, "at once", "at once"]}}}, "fastest_reaction_by_r²SCAN+rVV10_at_250_C": {"equation": "SiMe₂(NMe₂)₂ → SiMe₂(NMe₂)* + NMe₂*", "doubts": ["Some of these results are doubtful; see the notes after them."], "sort": "scission of its Si–NMe₂ bond", "lengths_at_its_top_Å": {"Si–N, parting": 2.44, "Si–O, forming": 1.76, "N–Co, forming": 2.02}, "bader_charge_of_the_gas's_atoms_at_its_end_e": 0.26, "barrier_eV": {"r²SCAN+rVV10": 0.86, "rev-vdW-DF2": 0.69, "optB88-vdW": 0.71, "HSE06-D3(BJ)": 0.82, "spread": "0.17 eV (20%)"}, "top_eV": {"r²SCAN+rVV10": -0.26, "rev-vdW-DF2": -0.02, "optB88-vdW": -0.26, "HSE06-D3(BJ)": -0.15, "spread": "0.24 eV (92%)"}, "reaction_energy_eV": {"r²SCAN+rVV10": -1.38, "rev-vdW-DF2": -1.21, "optB88-vdW": -1.44, "HSE06-D3(BJ)": -1.19, "spread": "0.25 eV (18%)"}, "vibrations": "calculated", "log10_prefactor_per_second_at_250_C": 14.8, "notes_on_the_results": {"doubts": ["By r²SCAN+rVV10 at 250 °C its product mostly falls back, so its rate rests on the assumed further step, and would be higher if that is quicker."]}}, "log10_rate_of_the_fastest_reaction_per_site_per_second": {"r²SCAN+rVV10": [0.4, -0.8, -2.8], "rev-vdW-DF2": [-2.5, -2.6, -3.3], "optB88-vdW": [0.4, -0.4, -1.4], "HSE06-D3(BJ)": [-0.9, -2.5, -4.2], "spread": [2.9, 2.2, 2.8]}, "other_reactions": [{"equation": "O–H* + SiMe₂(NMe₂)₂ → O–SiMe₂(NMe₂)* + HNMe₂", "doubts": ["Some of these results are doubtful; see the notes after them."], "r²SCAN+rVV10": {"reaction_energy_with_the_by_product_in_the_gas_eV": -1.21}, "notes_on_the_results": {"doubts": ["Another proposed path, which might be lower, came to nothing in DFT.", "A path with a saddle 0.90 eV lower was passed over, for its poorer product or its other stages."]}}], "notes_on_the_results": {"doubts": ["The face has rearranged under the bound molecule, in that 2 of its Co–O bonds parted. The binding includes that, and no barrier to it was searched for."]}}, "SiOCH": {"cell": "1.45 nm², 109 atoms before the gas, 1×1 k-points and 540 eV", "whole_molecule": {"held_by": "1 hydrogen bond between its N and the face's H", "shortest_distances_Å": {"its N to the face's H": 1.6}, "bader_charge_of_the_bound_molecule_e": 0.1, "binding_energy_eV": {"r²SCAN+rVV10": -0.92, "rev-vdW-DF2": -0.86, "optB88-vdW": -1.1, "HSE06-D3(BJ)": -0.95, "ωB97M-V": -0.9, "spread": "0.24 eV (26%)"}, "vibrations": "calculated", "desorption": {"log10_rate_constant_per_second": {"r²SCAN+rVV10": [8.5, 10.4, 11.6], "rev-vdW-DF2": [9.1, 10.8, 12.0], "optB88-vdW": [6.3, 8.6, 10.1], "HSE06-D3(BJ)": [8.0, 10.0], "ωB97M-V": [8.6, 10.5, 11.7]}}}, "fastest_reaction_by_r²SCAN+rVV10_at_250_C": {"equation": "O–H* + SiMe₂(NMe₂)₂ → O–SiMe₂(NMe₂)* + HNMe₂", "sort": "exchange of its NMe₂ with the face's O–H", "lengths_at_its_top_Å": {"O–H, parting": 1.72, "H–N, forming": 1.04, "Si–O, forming": 2.26}, "barrier_eV": {"r²SCAN+rVV10": 0.56, "rev-vdW-DF2": 0.56, "optB88-vdW": 0.52, "HSE06-D3(BJ)": 0.6, "ωB97M-V": 0.48, "spread": "0.12 eV (21%)"}, "top_eV": {"r²SCAN+rVV10": -0.36, "rev-vdW-DF2": -0.31, "optB88-vdW": -0.58, "HSE06-D3(BJ)": -0.35, "ωB97M-V": -0.42, "spread": "0.27 eV (75%)"}, "reaction_energy_with_the_by_product_in_the_gas_eV": {"r²SCAN+rVV10": -1.1, "rev-vdW-DF2": -1.01, "optB88-vdW": -1.2, "HSE06-D3(BJ)": -1.18, "ωB97M-V": -1.14, "spread": "0.19 eV (17%)"}, "desorption_barrier_of_the_by_product_eV": {"r²SCAN+rVV10": 0.42, "rev-vdW-DF2": 0.39, "optB88-vdW": 0.57, "HSE06-D3(BJ)": 0.47, "ωB97M-V": 0.46, "spread": "0.18 eV (43%)"}, "vibrations": "calculated", "log10_prefactor_per_second_at_250_C": 11.1}, "log10_rate_of_the_fastest_reaction_per_site_per_second": {"r²SCAN+rVV10": [0.3, -0.2, -0.5], "rev-vdW-DF2": [-0.3, -0.6, -0.9], "optB88-vdW": [2.9, 2.0, 1.3], "HSE06-D3(BJ)": [0.3, -0.2, -0.5], "ωB97M-V": [1.1, 0.5, 0.1], "spread": [3.2, 2.6, 2.2]}}}, "inhibitor_layers": {"oxidised Co": {"form": "a layer of SiC₄H₁₂N from SiMe₂(NMe₂)₂, held by Si–O bonds, in place of some of the face's H (SiMe₂(NMe₂)₂ + H* → SiC₄H₁₂N* + C₂H₇N)", "molecules_in_the_cell": 4, "molecules_per_nm2": 2.8, "height_Å": 4.4, "bonds_to_the_face": {"Si–O": {"for_each_molecule": 1.0, "mean_Å": 1.62}}, "hydrogen_bonds": {"the face's O–H to its N": {"for_each_molecule": 1.0, "mean_Å": 1.97}}, "share_of_the_face_hidden_from_above": 0.99, "widest_opening_from_above_Å": 0.4, "widest_opening_with_one_missing_Å": 3.9, "face's_protons_left_in_the_cell": {"O–H": 4}, "energy_of_adding_the_first_eV": {"r²SCAN+rVV10": -1.21, "rev-vdW-DF2": -1.02, "optB88-vdW": -1.2, "HSE06-D3(BJ)": -1.22, "spread": "0.20 eV (17%)"}, "loss_by_heat": {"equation": "C₄H₁₂NOSi* + H* → C₄H₁₃NOSi", "doubts": ["Some of these results are doubtful; see the notes after them."], "top_eV": {"r²SCAN+rVV10": 1.77, "rev-vdW-DF2": 1.21, "optB88-vdW": 1.3, "HSE06-D3(BJ)": 2.01, "spread": "0.80 eV (45%)"}, "reaction_energy_with_the_by_product_in_the_gas_eV": {"r²SCAN+rVV10": 2.45, "rev-vdW-DF2": 1.44, "optB88-vdW": 1.91, "HSE06-D3(BJ)": 2.67, "spread": "1.23 eV (50%)"}, "vibrations": "calculated", "log10_rate_per_molecule_per_second": {"r²SCAN+rVV10": [-8.0, -3.1, -0.3], "rev-vdW-DF2": [-0.3, 2.4, 4.3], "optB88-vdW": [-1.8, 1.5, 3.6], "HSE06-D3(BJ)": [-10.7, -5.4, -2.2], "spread": [10.4, 7.8, 6.5]}, "notes_on_the_results": {"doubts": ["Its saddle is very loose, or another motion's."]}}, "loss_by_H₂": {"equation": "C₄H₁₂NOSi* + H₂ → C₄H₁₃NOSi + H*", "top_eV": {"r²SCAN+rVV10": 0.71, "rev-vdW-DF2": 0.54, "optB88-vdW": 0.62, "HSE06-D3(BJ)": 0.74, "spread": "0.20 eV (28%)"}, "note": "In r²SCAN+rVV10 its top is crossed far faster than this, and the rate is set by the escape of what leaves.", "reaction_energy_with_the_by_product_adsorbed_eV": {"r²SCAN+rVV10": 0.66, "rev-vdW-DF2": 0.44, "optB88-vdW": 0.52, "HSE06-D3(BJ)": 0.66, "spread": "0.22 eV (33%)"}, "reaction_energy_with_the_by_product_in_the_gas_eV": {"r²SCAN+rVV10": 1.69, "rev-vdW-DF2": 0.94, "optB88-vdW": 1.39, "HSE06-D3(BJ)": 1.73, "spread": "0.79 eV (47%)"}, "vibrations": "calculated", "log10_rate_per_molecule_per_second": {"r²SCAN+rVV10": [-9.5, -5.6, -3.0], "rev-vdW-DF2": [-3.0, -1.7, -0.8], "optB88-vdW": [-5.9, -2.9, -1.5], "HSE06-D3(BJ)": [-10.0, -6.0, -3.3], "spread": [7.0, 4.3, 2.5]}}, "notes_on_the_results": {"doubts": ["The direct exchange is slow. This form is taken to come instead from the faster scission of the Si–N bond, whose amide then takes a proton of the face's and leaves as the amine, by steps whose barriers weren't calculated."]}}, "SiOCH": {"form": "a layer of SiC₄H₁₂N from SiMe₂(NMe₂)₂, held by Si–O bonds, in place of some of the face's H (SiMe₂(NMe₂)₂ + H* → SiC₄H₁₂N* + C₂H₇N)", "doubts": ["Some of these results are doubtful; see the notes after them."], "molecules_in_the_cell": 1, "molecules_per_nm2": 0.7, "height_Å": 3.2, "bonds_to_the_face": {"Si–O": {"for_each_molecule": 1.0, "mean_Å": 1.64}}, "share_of_the_face_hidden_from_above": 0.26, "widest_opening_from_above_Å": 9.1, "face's_protons_left_in_the_cell": {"O–H": 1}, "energy_of_adding_the_first_eV": {"r²SCAN+rVV10": -1.12, "rev-vdW-DF2": -1.04, "optB88-vdW": -1.25, "HSE06-D3(BJ)": -1.21, "ωB97M-V": -1.17, "spread": "0.21 eV (19%)"}, "loss_by_H₂": {"equation": "C₄H₁₂NSi* + H₂ → C₄H₁₃NSi + H*", "top_eV": {"r²SCAN+rVV10": 2.5, "rev-vdW-DF2": 2.39, "optB88-vdW": 2.48, "HSE06-D3(BJ)": 2.52, "ωB97M-V": 2.64, "spread": "0.25 eV (10%)"}, "reaction_energy_with_the_by_product_in_the_gas_eV": {"r²SCAN+rVV10": 1.63, "rev-vdW-DF2": 1.53, "optB88-vdW": 1.8, "HSE06-D3(BJ)": 1.63, "ωB97M-V": 1.66, "spread": "0.27 eV (17%)"}, "vibrations": "calculated", "log10_rate_per_molecule_per_second": {"r²SCAN+rVV10": [-27.3, -21.5, -17.5], "rev-vdW-DF2": [-25.9, -20.4, -16.6], "optB88-vdW": [-27.0, -21.2, -17.3], "HSE06-D3(BJ)": [-27.5, -21.6, -17.6], "ωB97M-V": [-28.9, -22.8, -18.6], "spread": [3.0, 2.4, 2.0]}}, "notes_on_the_results": {"doubts": ["The layer that we call full hides 26% of the face, not counting the face's own groups, and has an opening 9.1 Å wide. One more molecule can be added, and only our criterion on its energy stops the layer there."]}}}, "precursor_on_a_full_layer": {"oxidised Co": {"cell": "1.40 nm², with 188 atoms in the slab and its layer, 1×1 k-points and a cutoff of 540 eV", "not_searched": ["The clean face's reaction Ru(EtCp)₂ → Ru(EtCp)* + EtCp* wasn't searched here."], "whole_molecule": {"held_by": "no bond or hydrogen bond, going by distances", "shortest_distances_Å": {"its H to an inhibitor's H": 2.15}, "height_of_its_Ru_above_the_undisturbed_layer's_highest_heavy_atom_Å": 3.8, "bader_charge_of_the_bound_molecule_e": -0.01, "binding_energy_eV": {"r²SCAN+rVV10": -0.63, "rev-vdW-DF2": -0.57, "optB88-vdW": -0.82, "HSE06-D3(BJ)": -0.64, "spread": "0.25 eV (40%)"}, "vibrations": "estimated", "desorption": {"log10_rate_constant_per_second": {"r²SCAN+rVV10": [12.1, "at once", "at once"], "rev-vdW-DF2": [12.8, "at once", "at once"], "optB88-vdW": [9.8, 11.4, 12.5], "HSE06-D3(BJ)": [12.0, "at once", "at once"], "spread": [3.0, null, null]}}}, "fastest_reaction_by_r²SCAN+rVV10_at_250_C": {"equation": "Ru(EtCp)₂ → C₁₄H₁₇Ru* + H*, by C–H scission", "doubts": ["Its way in between the inhibitors wasn't followed all the way from the gas, and may have a higher point.", "Some of these results are doubtful; see the notes after them."], "sort": "scission of one of its C–H bonds", "lengths_at_its_top_Å": {"C–H, parting": 1.62, "H–O, forming": 1.07, "C–Co, forming": 2.25}, "barrier_eV": {"r²SCAN+rVV10": 3.48, "rev-vdW-DF2": 3.07, "optB88-vdW": 3.23, "HSE06-D3(BJ)": 3.63, "spread": "0.56 eV (16%)"}, "reaction_energy_eV": {"r²SCAN+rVV10": 2.23, "rev-vdW-DF2": 2.24, "optB88-vdW": 2.04, "HSE06-D3(BJ)": 2.31, "spread": "0.27 eV (12%)"}, "vibrations": "estimated", "log10_prefactor_per_second_at_250_C": 12.2, "notes_on_the_results": {"doubts": ["By r²SCAN+rVV10 at 250 °C its product mostly falls back, so its rate rests on the assumed further step, and would be higher if that is quicker.", "Other bonds changed too, or an inhibitor was pushed up, and the energies include that."]}}, "log10_rate_of_the_fastest_reaction_per_site_per_second": {"rev-vdW-DF2": [-42.4, -37.2, -33.6], "optB88-vdW": [-40.0, -35.3, -32.0], "HSE06-D3(BJ)": [-43.3, -37.9, -34.2]}}, "SiOCH": {"cell": "1.45 nm², with 126 atoms in the slab and its layer, 1×1 k-points and a cutoff of 540 eV", "whole_molecule": {"held_by": "no bond or hydrogen bond, going by distances", "shortest_distances_Å": {"its H to the face's O": 2.52}, "height_of_its_Ru_above_the_undisturbed_layer's_highest_heavy_atom_Å": 0.2, "bader_charge_of_the_bound_molecule_e": 0.01, "binding_energy_eV": {"r²SCAN+rVV10": -0.76, "rev-vdW-DF2": -0.7, "optB88-vdW": -1.03, "HSE06-D3(BJ)": -0.87, "ωB97M-V": -0.88, "spread": "0.33 eV (43%)"}, "vibrations": "estimated", "desorption": {"log10_prefactor_per_second_at_250_C": 18.2, "log10_rate_constant_per_second": {"r²SCAN+rVV10": [10.5, 12.0, 13.0], "rev-vdW-DF2": [11.2, 12.6, "at once"], "optB88-vdW": [7.3, 9.4, 10.8], "HSE06-D3(BJ)": [9.2, 11.0, 12.1], "ωB97M-V": [9.1, 10.9, 12.0], "spread": [3.9, 3.2, null]}}}, "fastest_reaction_by_r²SCAN+rVV10_at_250_C": {"equation": "O–H* + Ru(EtCp)₂ → O–Ru(EtCp)* + EtCpH", "doubts": ["Some of these results are doubtful; see the notes after them."], "sort": "exchange of its EtCp with the face's O–H", "lengths_at_its_top_Å": {"O–H, parting": 1.25, "H–C, forming": 1.35, "Ru–O, forming": 2.15}, "barrier_eV": {"r²SCAN+rVV10": 2.47, "rev-vdW-DF2": 2.41, "optB88-vdW": 2.28, "HSE06-D3(BJ)": 2.67, "ωB97M-V": 2.81, "spread": "0.53 eV (21%)"}, "reaction_energy_with_the_by_product_in_the_gas_eV": {"r²SCAN+rVV10": 2.4, "rev-vdW-DF2": 2.39, "optB88-vdW": 2.01, "HSE06-D3(BJ)": 2.4, "ωB97M-V": 2.39, "spread": "0.39 eV (16%)"}, "desorption_barrier_of_the_by_product_eV": {"r²SCAN+rVV10": 1.46, "rev-vdW-DF2": 1.44, "optB88-vdW": 1.54, "HSE06-D3(BJ)": 1.3, "ωB97M-V": 1.3, "spread": "0.24 eV (16%)"}, "vibrations": "estimated", "log10_prefactor_per_second_at_250_C": 13.1, "notes_on_the_results": {"doubts": ["Its saddle wasn't followed down to the reactants and the products."]}}, "log10_rate_of_the_fastest_reaction_per_site_per_second": {"r²SCAN+rVV10": [-23.9, -18.6, -15.1], "rev-vdW-DF2": [-23.9, -15.1], "optB88-vdW": [-19.3, -14.8, -11.8], "HSE06-D3(BJ)": [-23.9, -18.7, -15.6], "ωB97M-V": [-24.1, -19.5, -16.5]}}}, "precursor_on_a_layer_with_one_molecule_missing": {"oxidised Co": {"cell": "1.40 nm², with 171 atoms in the slab and its layer, 1×1 k-points and a cutoff of 540 eV", "not_searched": ["The clean face's reaction Ru(EtCp)₂ → Ru(EtCp)* + EtCp* wasn't searched here."], "whole_molecule": {"held_by": "no bond or hydrogen bond, going by distances", "shortest_distances_Å": {"its C to an inhibitor's H": 2.47}, "height_of_its_Ru_above_the_undisturbed_layer's_highest_heavy_atom_Å": 0.6, "bader_charge_of_the_bound_molecule_e": 0.0, "binding_energy_eV": {"r²SCAN+rVV10": -0.88, "rev-vdW-DF2": -0.69, "optB88-vdW": -1.05, "HSE06-D3(BJ)": -0.85, "spread": "0.36 eV (41%)"}, "vibrations": "estimated", "desorption": {"log10_prefactor_per_second_at_250_C": 18.2, "log10_rate_constant_per_second": {"r²SCAN+rVV10": [9.1, 10.8, 12.0], "rev-vdW-DF2": [11.4, 12.7, "at once"], "optB88-vdW": [7.0, 9.2, 10.6], "HSE06-D3(BJ)": [9.5, 11.2, 12.3], "spread": [4.4, 3.5, null]}}}, "fastest_reaction_by_r²SCAN+rVV10_at_250_C": {"equation": "Ru(EtCp)₂ → C₁₄H₁₇Ru* + H*, by C–H scission, and then H₂O leaves to the gas", "doubts": ["Some of these results are doubtful; see the notes after them."], "sort": "scission of one of its C–H bonds", "lengths_at_its_top_Å": {"C–H, parting": 1.38, "H–O, forming": 1.26, "C–Co, forming": 2.27}, "barrier_eV": {"r²SCAN+rVV10": 1.68, "rev-vdW-DF2": 1.66, "optB88-vdW": 1.7, "HSE06-D3(BJ)": 1.72, "spread": "0.06 eV (4%)"}, "reaction_energy_with_the_by_product_in_the_gas_eV": {"r²SCAN+rVV10": 1.37, "rev-vdW-DF2": 0.98, "optB88-vdW": 0.77, "HSE06-D3(BJ)": 1.37, "spread": "0.60 eV (44%)"}, "desorption_barrier_of_the_by_product_eV": {"r²SCAN+rVV10": 1.31, "rev-vdW-DF2": 1.02, "optB88-vdW": 1.1, "HSE06-D3(BJ)": 1.28, "spread": "0.29 eV (22%)"}, "vibrations": "calculated and estimated", "log10_prefactor_per_second_at_250_C": 11.8, "notes_on_the_results": {"doubts": ["Other bonds changed too, or an inhibitor was pushed up, and the energies include that."]}}, "log10_rate_of_the_fastest_reaction_per_site_per_second": {"r²SCAN+rVV10": [-14.6, -11.6, -9.6], "rev-vdW-DF2": [-13.9, -11.7], "optB88-vdW": [-10.1, -8.6, -7.7], "HSE06-D3(BJ)": [-14.6, -11.6, -9.8]}, "other_reactions": [{"equation": "O–H* + Ru(EtCp)₂ → O–Ru(EtCp)* + EtCpH", "doubts": ["Some of these results are doubtful; see the notes after them."], "r²SCAN+rVV10": {"reaction_energy_with_the_by_product_in_the_gas_eV": 1.69}, "notes_on_the_results": {"doubts": ["Other bonds changed too, or an inhibitor was pushed up, and the energies include that."]}}]}, "SiOCH": "The cell holds one molecule, so this is the clean surface."}, "comparison": {"about": "These are calculated steps on ideal slabs, and no forecast of whether or where a film grows, even where the methods agree. A rule that we built on such steps called 22 of 50 published cases of selective deposition rightly (44%), where always saying “no selectivity” gets 25. What follows comes from the same states as the rates above. The precursor's uptake is how often an empty site gains it for at least a second. Where the bound molecule stays that long, every collision is assumed to count, less any that a calculated saddle before that state turns back. Otherwise it's the collisions times the chance of its likeliest reaction that leaves its central atom there. It has a range where a product can fall back or carry that atom off, or where the whole molecule, if it ignored its neighbours, would fill most sites but leaves within a second, as the further step that uses that state up takes a second or no time. Where r²SCAN+rVV10 has a by-product leave within that second, its calculated exit is the further step, and gives no range. By our own criterion the inhibitor stays where a lone molecule takes the layer's form within 100 s at 100 Pa, and then can't return to the gas within a second. A form that loses an H to a metal, or an acidic one to a bare metallic nitride's N or a metal's adsorbed O (whose hop to the metal is assumed), stays instead unless it's over 0.2 eV uphill in free energy, with that H adsorbed or gone as H₂ at 0.1 Pa, and always where we lack the H's energy. The layer is then taken to be complete, unless heat removes one of its molecules, or takes one over the top of a scission on a metal (other than a β hydrogen's), within a second, which may only thin it, and the precursor then has no rate. Nor has it where a form that wouldn't last crosses such a top, or loses one of two fragments other than H, sooner than it returns to the gas. Otherwise, where no form stays the surface is taken to be clean, though a few molecules may still break there, and where only another form does, whose layer wasn't calculated, the precursor has no rate. A layer is full by our own cut-off on what a further molecule gains, and a missing molecule's site is as it was before the inhibitor came. Further bonds, cross-links and reactions of a molecule's leftover ligands are left out, and only a few sorts of loss were searched. A form that has given off a by-product is assumed not to return, though on a hydroxylated oxide it might, by taking a neighbouring OH's proton.", "the_inhibitor's_fate": {"oxidised Co": {"r²SCAN+rVV10": ["stays", "stays", "stays"], "rev-vdW-DF2": ["reacts too slowly to stay", "reacts too slowly to stay", "reacts too slowly to stay"], "optB88-vdW": ["stays", "thins or decomposes", "thins or decomposes"], "HSE06-D3(BJ)": ["stays", "stays", "stays"]}, "SiOCH": {"note": "These leave out its decomposition, which has no calculated rate.", "r²SCAN+rVV10": ["stays", "stays", "stays"], "rev-vdW-DF2": ["stays", "stays", "stays"], "optB88-vdW": ["stays", "stays", "stays"], "HSE06-D3(BJ)": ["stays", "stays", "stays"], "ωB97M-V": ["stays", "stays", "stays"]}}, "log10_of_the_precursor's_uptake_on_oxidised Co_over_that_on_SiOCH": {"without the inhibitor": {"r²SCAN+rVV10": ["11.7 to 15.6", 9.8], "rev-vdW-DF2": ["13.1 to 16.1", 12.7], "optB88-vdW": ["9.9 to 13.6", 10.9, 8.9], "HSE06-D3(BJ)": ["12.6 to 15.9", 12.1, 9.5]}}, "at_250_C": {"the inhibitor": "By r²SCAN+rVV10, on oxidised Co the inhibitor stays, and on SiOCH it stays. On oxidised Co the layer is taken to form by a scission of Si–N and then the amine's leaving, whose barriers weren't all calculated. On oxidised Co each of its molecules keeps a reactive group on its Si, whose further reactions are left out. On SiOCH one more molecule would still lower the free energy, by about 0.5 eV, so a real layer may be denser, and may block better. On SiOCH the layer that we call full hides only 26% of the face, not counting any groups of the face's own. On SiOCH each of its molecules keeps a reactive group on its Si, whose further reactions are left out. On SiOCH no rate is given for the layer's loss by heat. By rev-vdW-DF2, on oxidised Co it reacts too slowly to stay. By optB88-vdW, on oxidised Co it thins or decomposes.", "without the inhibitor": "By r²SCAN+rVV10, on oxidised Co the precursor is taken up by reacting (Ru(EtCp)₂ → C₁₄H₁₇Ru* + H*, by C–H scission, and then H₂O leaves to the gas, taking the face's OH with it (one of its paths)), at about 10^-2 s⁻¹. On oxidised Co part of that reaction's way has no calculated top, so the rate may be too high. On SiOCH the precursor is taken up by reacting (O–H* + Ru(EtCp)₂ → O–Ru(EtCp)* + EtCpH), at under 10^-10 s⁻¹. On SiOCH part of that reaction's way has no calculated top, so the rate may be too high. Its calculated uptake is at least tenfold faster on oxidised Co by all 4 methods."}}}